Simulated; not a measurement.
{"formula": "MnPtSn", "space_group": "F-43m", "property": "formation and cohesive energy", "units": {"formation energy": "eV per atom", "cohesive energy": "eV per atom"}, "notes": ["The measured volume is a single paper's, mostly at room temperature, and other papers' can differ from it by 1 or 2%.", "These energies are for 0 K, without zero-point motion, and without spin–orbit coupling unless their method names it.", "The starting structure is a measured one from the Crystallography Open Database, with 3 atoms in the primitive cell.", "Each ground state has the lowest of a few collinear magnetic orders, which needn't be the real crystal's.", "A method without structure_from relaxed the crystal itself. Its time sums all of its runs on this crystal, with any search of magnetic orders. A method with structure_from starts from that ground state, whose runs its time leaves out, and so does one with relaxed_again_from, which then relaxes the crystal by its own method. Runs on elements and free atoms, which many crystals share, are mostly left out too. Machines differ, so like runs' times can differ severalfold. K-points are counted before symmetry."], "notes_on_several_methods": [{"methods": ["r²SCAN", "r²SCAN+D3", "r²SCAN+D4", "r²SCAN, corrected for spin–orbit coupling"], "note": "r²SCAN puts grey tin, the reference for Sn, too far below white tin, so a metal's formation energy can be about 0.1 eV too high for each Sn atom."}], "calculated": {"learned potentials": [{"method": "MACE-MPA-0 (a learned potential that was trained on PBE), at its own relaxed structure and not DFT's", "program": "UPET 0.3.1; MACE 0.3.16; ASE 3.30", "values": {"formation energy": -0.351}, "vCPU_hours": 0.63, "longest_run": "The learned potentials MACE-MPA-0, PET-MAD, PET-OMat and PET-OMATPES, relaxation in each (20 atoms): 50 s on 4 vCPUs (AMD EPYC)", "time_is_shared_with": ["PET-OMATPES", "PET-OMat"]}, {"method": "PET-OMat (a learned potential that was trained on PBE), at its own relaxed structure and not DFT's", "program": "UPET 0.3.1; MACE 0.3.16; ASE 3.30", "values": {"formation energy": -0.332}, "vCPU_hours": 0.63, "longest_run": "The learned potentials MACE-MPA-0, PET-MAD, PET-OMat and PET-OMATPES, relaxation in each (20 atoms): 50 s on 4 vCPUs (AMD EPYC)", "time_is_shared_with": ["PET-OMATPES", "MACE-MPA-0"]}, {"method": "PET-OMATPES (a learned potential that was trained on r²SCAN), at its own relaxed structure and not DFT's", "program": "UPET 0.3.1; MACE 0.3.16; ASE 3.30", "notes": ["In our tests against r²SCAN, PET-OMATPES's formation energies were typically 0.05 eV too low for each Mn (with a scatter of 0.07)."], "values": {"formation energy": -0.607}, "vCPU_hours": 0.63, "longest_run": "The learned potentials MACE-MPA-0, PET-MAD, PET-OMat and PET-OMATPES, relaxation in each (20 atoms): 50 s on 4 vCPUs (AMD EPYC)", "time_is_shared_with": ["PET-OMat", "MACE-MPA-0"]}], "the local density approximation": [{"method": "LDA", "program": "our DFT code", "notes": ["Its PAW files were made for PBE, and in tests two programs' LDA formation energies typically differed by 0.01 eV per atom, and by 0.02 in oxides."], "values": {"formation energy": -0.127}, "volume_above_measured_percent": -10.1, "magnetic_order": "ferromagnetic", "vCPU_hours": 0.37, "longest_run": "Our DFT code, LDA single point (12 atoms, 432 k-points, spin-polarised): 37 s on 4 vCPUs (Intel Xeon)"}], "GGAs": [{"method": "AM05", "program": "VASP 6.6.1", "values": {"formation energy": -0.24}, "volume_above_measured_percent": -6.9, "magnetic_order": "ferromagnetic", "notes_on_the_results": {"notes": ["Its formation energy is from fcc Mn (space group Fm-3m, not its usual form), fcc Pt (space group Fm-3m) and grey Sn (space group Fd-3m)."]}}, {"method": "BLYP", "program": "our DFT code", "values": {"formation energy": -0.328}, "volume_above_measured_percent": 3.3, "magnetic_order": "ferromagnetic", "vCPU_hours": 0.43, "longest_run": "Our DFT code, BLYP relaxation (3 atoms, 15×15×15 k-mesh, spin-polarised, 4 steps): 35 s on 4 vCPUs (Intel Xeon)"}, {"method": "PBE", "program": "VASP 6.6.1", "values": {"formation energy": -0.306}, "volume_above_measured_percent": -2.2, "magnetic_order": "ferromagnetic"}, {"method": "PBE", "program": "our DFT code", "values": {"formation energy": -0.304}, "volume_above_measured_percent": -2.2, "magnetic_order": "ferromagnetic", "vCPU_hours": 0.36, "longest_run": "Our DFT code, PBE single point (12 atoms, 128 k-points, spin-polarised, light settings): 38 s on 4 vCPUs (Intel Xeon)"}, {"method": "PBEsol", "program": "our DFT code", "values": {"formation energy": -0.227}, "volume_above_measured_percent": -6.7, "magnetic_order": "ferromagnetic", "vCPU_hours": 0.25, "longest_run": "Our DFT code, PBEsol single point (12 atoms, 432 k-points, spin-polarised): 37 s on 4 vCPUs (Intel Xeon)", "notes_on_the_results": {"notes": ["Its formation energy is from α-Mn (space group I-43m, taken as ferrimagnetic, unlike the real metal), fcc Pt (space group Fm-3m) and white Sn (space group I4_1/amd; PBEsol puts this form 26 meV per atom lower than grey Sn)."]}}, {"method": "PBEsol", "program": "VASP 6.6.1", "values": {"formation energy": -0.229}, "volume_above_measured_percent": -6.7, "magnetic_order": "ferromagnetic", "notes_on_the_results": {"notes": ["Its formation energy is from α-Mn (space group I-43m, taken as ferrimagnetic, unlike the real metal), fcc Pt (space group Fm-3m) and white Sn (space group I4_1/amd; PBEsol puts this form 30 meV per atom lower than grey Sn)."]}}, {"method": "revPBE", "program": "our DFT code", "values": {"formation energy": -0.353}, "volume_above_measured_percent": 0.0, "magnetic_order": "ferromagnetic", "vCPU_hours": 0.34, "longest_run": "Our DFT code, revPBE relaxation (3 atoms, 15×15×15 k-mesh, spin-polarised, 4 steps): 33 s on 4 vCPUs (Intel Xeon)"}, {"method": "RPBE", "program": "our DFT code", "values": {"formation energy": -0.369}, "volume_above_measured_percent": 0.8, "magnetic_order": "ferromagnetic", "vCPU_hours": 1.4, "longest_run": "Our DFT code, RPBE relaxation (12 atoms, 169 k-points, spin-polarised, 5 steps): 2.0 min on 16 vCPUs (AMD EPYC)"}], "GGAs with dispersion forces": [{"method": "BEEF-vdW", "program": "VASP 6.6.1", "values": {"formation energy": -0.35}, "volume_above_measured_percent": 1.1, "magnetic_order": "ferromagnetic", "notes_on_the_results": {"notes": ["Its formation energy is from α-Mn (space group I-43m, taken as ferrimagnetic, unlike the real metal), fcc Pt (space group Fm-3m, ferromagnetic in BEEF-vdW, unlike the real metal) and grey Sn (space group Fd-3m)."]}}, {"method": "optB86b-vdW", "program": "VASP 6.6.1", "values": {"formation energy": -0.281}, "volume_above_measured_percent": -4.5, "magnetic_order": "ferromagnetic", "notes_on_the_results": {"notes": ["Its formation energy is from antiferromagnetic γ-Mn (space group I4/mmm, not its usual form), fcc Pt (space group Fm-3m) and white Sn (space group I4_1/amd; optB86b-vdW puts this form 23 meV per atom lower than grey Sn)."]}}, {"method": "optB88-vdW", "program": "VASP 6.6.1", "values": {"formation energy": -0.307}, "volume_above_measured_percent": -2.6, "magnetic_order": "ferromagnetic"}, {"method": "PBE+D3", "program": "our DFT code", "values": {"formation energy": -0.26}, "volume_above_measured_percent": -5.4, "magnetic_order": "ferromagnetic", "vCPU_hours": 0.27, "longest_run": "Our DFT code, PBE+D3 single point (12 atoms, 432 k-points, spin-polarised): 57 s on 4 vCPUs (Intel Xeon)", "notes_on_the_results": {"notes": ["Its formation energy is from antiferromagnetic γ-Mn (space group I4/mmm, not its usual form), fcc Pt (space group Fm-3m) and white Sn (space group I4_1/amd; PBE+D3 puts this form 49 meV per atom lower than grey Sn)."]}}, {"method": "rev-vdW-DF2", "program": "VASP 6.6.1", "values": {"formation energy": -0.28}, "volume_above_measured_percent": -4.2, "magnetic_order": "ferromagnetic"}, {"method": "revPBE+D3", "program": "our DFT code", "values": {"formation energy": -0.24}, "volume_above_measured_percent": -6.2, "magnetic_order": "ferromagnetic", "vCPU_hours": 0.35, "longest_run": "Our DFT code, revPBE+D3 single point (12 atoms, 128 k-points, spin-polarised, light settings): 26 s on 4 vCPUs (Intel Xeon)", "notes_on_the_results": {"notes": ["Its formation energy is from antiferromagnetic γ-Mn (space group I4/mmm, not its usual form), fcc Pt (space group Fm-3m) and white Sn (space group I4_1/amd; revPBE+D3 puts this form 96 meV per atom lower than grey Sn)."]}}, {"method": "rVV10", "program": "VASP 6.6.1", "values": {"formation energy": -0.235}, "volume_above_measured_percent": -0.1, "magnetic_order": "ferromagnetic"}, {"method": "vdW-DF-cx", "program": "VASP 6.6.1", "values": {"formation energy": -0.261}, "volume_above_measured_percent": -5.8, "magnetic_order": "ferromagnetic", "notes_on_the_results": {"notes": ["Its formation energy is from antiferromagnetic fcc Mn (space group Fm-3m, not its usual form), fcc Pt (space group Fm-3m) and white Sn (space group I4_1/amd; vdW-DF-cx puts this form 56 meV per atom lower than grey Sn)."]}}, {"method": "vdW-DF2", "program": "VASP 6.6.1", "values": {"formation energy": -0.285}, "volume_above_measured_percent": 7.5, "magnetic_order": "ferromagnetic"}, {"method": "vdW-DF3-opt2", "program": "VASP 6.6.1", "values": {"formation energy": -0.267}, "volume_above_measured_percent": -4.6, "magnetic_order": "ferromagnetic", "notes_on_the_results": {"notes": ["Its formation energy is from antiferromagnetic fcc Mn (space group Fm-3m, not its usual form), fcc Pt (space group Fm-3m) and white Sn (space group I4_1/amd; vdW-DF3-opt2 puts this form 13 meV per atom lower than grey Sn)."]}}, {"method": "BEEF-vdW, with its ensemble's spread", "program": "VASP 6.6.1", "relaxed_again_from": "r²SCAN", "magnetic_order_of_its_ground_state": "ferromagnetic", "uncertainty_of_the_calculation": {"formation energy": 0.18}, "values": {"formation energy": -0.35}}], "meta-GGAs": [{"method": "r²SCAN", "program": "our DFT code", "values": {"formation energy": -0.551, "cohesive energy": 4.61}, "volume_above_measured_percent": -2.7, "magnetic_order": "ferromagnetic", "vCPU_hours": 0.61, "longest_run": "Our DFT code, r²SCAN single point (12 atoms, 1,024 k-points, spin-polarised): 37 s on 16 vCPUs (Intel Xeon)"}, {"method": "r²SCAN", "program": "VASP 6.6.1", "values": {"formation energy": -0.554, "cohesive energy": 4.59}, "volume_above_measured_percent": -2.4, "magnetic_order": "ferromagnetic"}, {"method": "r²SCAN", "program": "ABINIT 10.8.3", "values": {"formation energy": -0.559}, "volume_above_measured_percent": -2.4, "magnetic_order": "ferromagnetic"}, {"method": "r²SCAN+D3", "program": "our DFT code", "caution": "Some of these results are doubtful; see the notes after them.", "values": {"formation energy": -0.54}, "volume_above_measured_percent": -4.1, "magnetic_order": "ferromagnetic", "vCPU_hours": 0.48, "longest_run": "Our DFT code, r²SCAN+D3 single point with band energies (3 atoms, 16×16×16 k-mesh, bands at 132 k-points, spin-polarised): 25 s on 4 vCPUs (Intel Xeon)", "notes_on_the_results": {"notes": ["Its formation energy is from antiferromagnetic δ-Mn (space group Im-3m, not its usual form), fcc Pt (space group Fm-3m) and grey Sn (space group Fd-3m).", "D3's coefficients change steeply with this crystal's size, which may have given it a false cell, energy, modulus or magnetic order."]}}, {"method": "r²SCAN+D4", "program": "our DFT code", "values": {"formation energy": -0.547}, "volume_above_measured_percent": -3.6, "magnetic_order": "ferromagnetic", "vCPU_hours": 0.54, "longest_run": "Our DFT code, r²SCAN+D4 single point (12 atoms, 1,024 k-points, spin-polarised): 32 s on 16 vCPUs (Intel Xeon)", "notes_on_the_results": {"notes": ["Its formation energy is from antiferromagnetic δ-Mn (space group Im-3m, not its usual form), fcc Pt (space group Fm-3m) and grey Sn (space group Fd-3m)."]}}, {"method": "r²SCAN+rVV10", "program": "our DFT code", "values": {"formation energy": -0.54, "cohesive energy": 4.89}, "volume_above_measured_percent": -3.9, "magnetic_order": "ferromagnetic", "vCPU_hours": 0.56, "longest_run": "Our DFT code, r²SCAN+rVV10 single point (12 atoms, 1,024 k-points, spin-polarised): 28 s on 16 vCPUs (Intel Xeon)", "notes_on_the_results": {"notes": ["Its formation energy is from antiferromagnetic δ-Mn (space group Im-3m, lower in r²SCAN+rVV10 than its usual form), fcc Pt (space group Fm-3m) and grey Sn (space group Fd-3m)."]}}, {"method": "SCAN", "program": "VASP 6.6.1", "values": {"formation energy": -0.598}, "volume_above_measured_percent": -4.4, "magnetic_order": "ferromagnetic", "notes_on_the_results": {"notes": ["Its formation energy is from antiferromagnetic δ-Mn (space group Im-3m, not its usual form), fcc Pt (space group Fm-3m, ferromagnetic in SCAN, unlike the real metal) and grey Sn (space group Fd-3m)."]}}, {"method": "r²SCAN+rVV10, corrected for spin–orbit coupling", "program": "our DFT code", "structure_from": "r²SCAN+rVV10", "spin_orbit_shift_from": {"formation energy": "r²SCAN+rVV10+SOC in our DFT code", "cohesive energy": "r²SCAN+rVV10+SOC in our DFT code"}, "values": {"formation energy": -0.527}, "vCPU_hours": 0.37, "longest_run": "Our DFT code, r²SCAN+rVV10+SOC single point with density of states (3 atoms, 13×13×13 k-mesh): 83 s on 16 vCPUs (Intel Xeon)", "notes_on_the_results": {"notes": ["Its formation energy is from antiferromagnetic δ-Mn (space group Im-3m, lower in r²SCAN+rVV10 than its usual form), fcc Pt (space group Fm-3m) and grey Sn (space group Fd-3m)."]}}, {"method": "r²SCAN, corrected for spin–orbit coupling", "program": "our DFT code", "structure_from": "r²SCAN", "spin_orbit_shift_from": {"formation energy": "r²SCAN+SOC in our DFT code", "cohesive energy": "r²SCAN+SOC in our DFT code"}, "values": {"formation energy": -0.538}, "vCPU_hours": 0.29, "longest_run": "Our DFT code, r²SCAN+SOC single point with density of states (3 atoms, 13×13×13 k-mesh): 4.3 min on 4 vCPUs (Intel Xeon)"}], "hybrid functionals": [{"method": "B3LYP", "program": "our DFT code", "values": {"formation energy": -0.62}, "volume_above_measured_percent": 3.9, "magnetic_order": "ferromagnetic, undecided", "vCPU_hours": 23, "longest_run": "Our DFT code, B3LYP relaxation (12 atoms, 128 k-points, spin-polarised, 5 steps): 24 min on 32 vCPUs (Intel Xeon)", "notes_on_the_results": {"notes": ["Its formation energy is from antiferromagnetic δ-Mn (space group Im-3m, not its usual form), fcc Pt (space group Fm-3m, ferromagnetic in the lowest state that our search found in B3LYP, unlike the real metal) and grey Sn (space group Fd-3m)."]}}, {"method": "HSE06", "program": "our DFT code", "values": {"formation energy": -0.633}, "volume_above_measured_percent": -0.4, "magnetic_order": "ferromagnetic, undecided", "vCPU_hours": 12, "longest_run": "Our DFT code, HSE06 relaxation (12 atoms, 128 k-points, spin-polarised, 4 steps): 11 min on 32 vCPUs (Intel Xeon)", "notes_on_the_results": {"notes": ["Its formation energy is from antiferromagnetic δ-Mn (space group Im-3m, not its usual form), fcc Pt (space group Fm-3m, ferromagnetic in the lowest state that our search found in HSE06, unlike the real metal; the moments lower it by about 40 meV per atom) and grey Sn (space group Fd-3m)."]}}, {"method": "HSEsol", "program": "our DFT code", "values": {"formation energy": -0.635}, "volume_above_measured_percent": -3.1, "magnetic_order": "ferromagnetic, undecided", "vCPU_hours": 16, "longest_run": "Our DFT code, HSEsol relaxation (12 atoms, 128 k-points, spin-polarised, 4 steps): 17 min on 32 vCPUs (Intel Xeon)", "notes_on_the_results": {"notes": ["Its formation energy is from antiferromagnetic δ-Mn (space group Im-3m, not its usual form), fcc Pt (space group Fm-3m, ferromagnetic in the lowest state that our search found in HSEsol, unlike the real metal) and grey Sn (space group Fd-3m)."]}}, {"method": "PBE0", "program": "our DFT code", "values": {"formation energy": -0.628}, "volume_above_measured_percent": -0.4, "magnetic_order": "ferromagnetic, undecided", "vCPU_hours": 21, "longest_run": "Our DFT code, PBE0 relaxation (12 atoms, 128 k-points, spin-polarised, 4 steps): 22 min on 32 vCPUs (AMD EPYC)", "notes_on_the_results": {"notes": ["Its formation energy is from antiferromagnetic δ-Mn (space group Im-3m, not its usual form), fcc Pt (space group Fm-3m, ferromagnetic in the lowest state that our search found in PBE0, unlike the real metal) and grey Sn (space group Fd-3m)."]}}, {"method": "r²SCANh", "program": "our DFT code", "values": {"formation energy": -0.622}, "volume_above_measured_percent": -1.6, "magnetic_order": "ferromagnetic, undecided", "vCPU_hours": 12, "longest_run": "Our DFT code, r²SCANh relaxation (12 atoms, 128 k-points, spin-polarised, 4 steps): 13 min on 32 vCPUs (Intel Xeon)", "notes_on_the_results": {"notes": ["Its formation energy is from antiferromagnetic δ-Mn (space group Im-3m, not its usual form), fcc Pt (space group Fm-3m, ferromagnetic in the lowest state that our search found in r²SCANh, unlike the real metal) and grey Sn (space group Fd-3m)."]}}, {"method": "HSE06, corrected for spin–orbit coupling", "program": "our DFT code", "structure_from": "HSE06", "spin_orbit_shift_from": {"formation energy": "r²SCAN+SOC in our DFT code"}, "values": {"formation energy": -0.618}, "vCPU_hours": 0.19, "longest_run": "Our DFT code, r²SCAN+SOC single point with density of states (3 atoms, 13×13×13 k-mesh): 43 s on 16 vCPUs (AMD EPYC)", "notes_on_the_results": {"notes": ["Its formation energy is from antiferromagnetic δ-Mn (space group Im-3m, not its usual form), fcc Pt (space group Fm-3m, ferromagnetic in the lowest state that our search found in HSE06, unlike the real metal; the moments lower it by about 40 meV per atom) and grey Sn (space group Fd-3m)."]}}]}, "without_a_value": [{"methods": ["PBE+U in our DFT code"], "why": "Our set-up doesn't run it: PBE+U's Hubbard U and elements' energies were fitted to oxides, and don't hold in an alloy."}, {"methods": ["revTPSS in VASP"], "why": "Our set-up doesn't run it."}, {"methods": ["r²SCAN-L in VASP"], "why": "Our set-up doesn't run it."}, {"methods": ["OFR2 in VASP"], "why": "It gave no result. The electrons did not reach self-consistency."}, {"methods": ["AFQMC on cohesion, on r²SCAN in our DFT code"], "why": "Our set-up doesn't run it: As it's set up here, AFQMC walks closed shells at one k-point, so it takes only an insulator without moments, and this crystal isn't one."}, {"methods": ["diffusion Monte Carlo on cohesion, on r²SCAN in our DFT code"], "why": "Our set-up doesn't run it: As it's set up here, diffusion Monte Carlo takes only an insulator without moments, and this crystal isn't one."}, {"methods": ["the RPA on formation and cohesion, on r²SCAN in our DFT code"], "why": "It ran, and gave no value of this that we count. Its report says: This result is too unsure to count as a result, since MnPtSn's electrons didn't settle in the same state in all of its runs."}], "notes_on_the_results": {"notes_on_several_methods": [{"methods": ["BLYP", "PBE", "revPBE", "RPBE"], "note": "Its formation energy is from α-Mn (space group I-43m, taken as ferrimagnetic, unlike the real metal), fcc Pt (space group Fm-3m) and grey Sn (space group Fd-3m)."}, {"methods": ["optB88-vdW", "rev-vdW-DF2", "rVV10", "vdW-DF2"], "note": "Its formation energy is from antiferromagnetic γ-Mn (space group I4/mmm, not its usual form), fcc Pt (space group Fm-3m) and grey Sn (space group Fd-3m)."}, {"methods": ["r²SCAN", "r²SCAN, corrected for spin–orbit coupling"], "note": "Its formation energy is from antiferromagnetic δ-Mn (space group Im-3m, lower in r²SCAN than its usual form), fcc Pt (space group Fm-3m) and grey Sn (space group Fd-3m)."}]}}